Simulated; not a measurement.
{"material": "amorphous Y₀.₈Ca₀.₂O₁.₄ on GaN", "family": "amorphous insulators on GaN and silicon carbide", "design": {"channel": "GaN", "host": "Y", "guest": "Ca", "share": 0.2, "nitrogen": 0}, "what": "one periodic stack of amorphous Y₀.₈Ca₀.₂O₁.₄ and GaN(0001), with two interfaces", "formula": "Ca9Ga120Y36H18N120O72", "method": "Quenched from the melt with the learned potential PET-MAD, and partly relaxed in r²SCAN with the channel's inner planes held. The barriers use this stack's line-up, HSE06 edges for the channel, and dielectric-dependent PBE0 edges for the vibrating glass. The channel is two mirrored halves, whose backs are capped with hydrogen and face each other across a gap.", "check_against_measurements": {"summary": "Barriers for holes were compared with 18 photoemission values from three groups, mostly of simple oxides on GaN. A change of insulator within one group's values was 0.63 eV off, against 1.03 eV for predicting no change, but among the metal oxides alone it was hardly better than predicting no change. Barriers for electrons failed the same check (1.6 eV off, no better than no change), and oxynitrides, the interface's own dipole and the other properties are unchecked.", "properties": {"barrier for holes": {"bar": "missed, with an error in a change of 0.63 eV, where 0.5 was allowed and predicting no change gives 1.03", "least_change_taken_as_resolved": "0.65 eV"}}, "failed": {"barrier for electrons": "an error in a change of 1.63 eV, against a bar of 0.50 and 1.60 for predicting no change"}}, "known_limit": "Against 12 measured cases on GaN and SiC, ten of this method's conduction edges were within about 0.8 eV, as often high as low. MgO's was about 3 eV too low, and that of an oxide of Al and Ti 1.5 eV too high. So a change in the barrier for electrons between insulators was no better than predicting none.", "caveats": ["By our own rule, a cell is partly crystallised if its cations' strongest Bragg peak is over half a perfect crystal's. Glassy ones have 0.15 to 0.4 of it, and some lie between.", "The hybrid's gaps of these glasses can miss those of real films by about 2 eV either way. Silica's is 9.9 eV against a measured 8.9 (Afanas'ev and Stesmans, 2000), and MgO's barriers on GaN are 2.3 eV for holes and 0.1 for electrons, against a measured 1.2 and 2.8 (Supardan and colleagues, 2019)."], "quench_ps": 13.8, "partly_crystallised": false, "strongest_bragg_peak_of_the_cations": 0.444, "barriers_ev": {"electrons": 1.316, "holes": 1.04}, "r2scan_gap_at_one_k_point_ev": 2.202, "largest_force_left_ev_angstrom": 0.118, "structure_from_learned_potential": {"lattice_angstrom": [[9.567, 5.524, 0.0], [-9.567, 5.524, 0.0], [0.0, 0.0, 48.09]], "sites_fractional": [["Ga", 0.9941, 0.4828, 0.5851], ["Ga", 0.1701, 0.8262, 0.5848], ["Ga", 0.0001, 0.0117, 0.5835], ["Ga", 0.1816, 0.3375, 0.5821], ["Ga", 0.3297, 0.6643, 0.5852], ["Ga", 0.3238, 0.154, 0.5847], ["Ga", 0.5018, 0.5044, 0.5831], ["Ga", 0.664, 0.8248, 0.577], ["Ga", 0.5206, 0.0058, 0.5845], ["Ga", 0.6619, 0.3397, 0.5848], ["Ga", 0.843, 0.6796, 0.5859], ["Ga", 0.8123, 0.1506, 0.5839], ["N", 0.1595, 0.6549, 0.5708], ["N", 0.3427, 0.994, 0.572], ["N", 0.1691, 0.1666, 0.5688], ["N", 0.3387, 0.5077, 0.5686], ["N", 0.4989, 0.8308, 0.5704], ["N", 0.4916, 0.3297, 0.5715], ["N", 0.675, 0.6658, 0.5683], ["N", 0.8279, 0.9961, 0.5694], ["N", 0.6675, 0.1794, 0.5687], ["N", 0.8355, 0.5044, 0.5728], ["N", 0.0093, 0.8443, 0.571], ["N", 0.9957, 0.3169, 0.5715], ["Ga", 0.1655, 0.6647, 0.5302], ["Ga", 0.3344, 0.999, 0.5305], ["Ga", 0.1674, 0.1666, 0.529], ["Ga", 0.3344, 0.5016, 0.529], ["Ga", 0.4977, 0.8327, 0.5291], ["Ga", 0.4985, 0.3323, 0.5303], ["Ga", 0.6681, 0.6652, 0.5283], ["Ga", 0.8344, 0.0011, 0.5285], ["Ga", 0.6667, 0.1687, 0.5289], ["Ga", 0.8338, 0.5009, 0.5309], ["Ga", 0.0014, 0.8347, 0.5304], ["Ga", 0.9996, 0.3313, 0.5302], ["N", 0.0, 0.5, 0.5161], ["N", 0.1667, 0.8333, 0.5161], ["N", 0.0, 0.0, 0.5161], ["N", 0.1667, 0.3333, 0.5161], ["N", 0.3333, 0.6667, 0.5161], ["N", 0.3333, 0.1667, 0.5161], ["N", 0.5, 0.5, 0.5161], ["N", 0.6667, 0.8333, 0.5161], ["N", 0.5, 0.0, 0.5161], ["N", 0.6667, 0.3333, 0.5161], ["N", 0.8333, 0.6667, 0.5161], ["N", 0.8333, 0.1667, 0.5161], ["Ga", 0.0, 0.5, 0.4754], ["Ga", 0.1667, 0.8333, 0.4754], ["Ga", 0.0, 0.0, 0.4754], ["Ga", 0.1667, 0.3333, 0.4754], ["Ga", 0.3333, 0.6667, 0.4754], ["Ga", 0.3333, 0.1667, 0.4754], ["Ga", 0.5, 0.5, 0.4754], ["Ga", 0.6667, 0.8333, 0.4754], ["Ga", 0.5, 0.0, 0.4754], ["Ga", 0.6667, 0.3333, 0.4754], ["Ga", 0.8333, 0.6667, 0.4754], ["Ga", 0.8333, 0.1667, 0.4754], ["N", 0.1667, 0.6667, 0.4621], ["N", 0.3333, 1.0, 0.4621], ["N", 0.1667, 0.1667, 0.4621], ["N", 0.3333, 0.5, 0.4621], ["N", 0.5, 0.8333, 0.4621], ["N", 0.5, 0.3333, 0.4621], ["N", 0.6667, 0.6667, 0.4621], ["N", 0.8333, 1.0, 0.4621], ["N", 0.6667, 0.1667, 0.4621], ["N", 0.8333, 0.5, 0.4621], ["N", 0.0, 0.8333, 0.4621], ["N", 1.0, 0.3333, 0.4621], ["Ga", 0.1667, 0.6667, 0.4214], ["Ga", 0.3333, 1.0, 0.4214], ["Ga", 0.1667, 0.1667, 0.4214], ["Ga", 0.3333, 0.5, 0.4214], ["Ga", 0.5, 0.8333, 0.4214], ["Ga", 0.5, 0.3333, 0.4214], ["Ga", 0.6667, 0.6667, 0.4214], ["Ga", 0.8333, 1.0, 0.4214], ["Ga", 0.6667, 0.1667, 0.4214], ["Ga", 0.8333, 0.5, 0.4214], ["Ga", 0.0, 0.8333, 0.4214], ["Ga", 1.0, 0.3333, 0.4214], ["N", 0.0, 0.5, 0.4081], ["N", 0.1667, 0.8333, 0.4081], ["N", 0.0, 0.0, 0.4081], ["N", 0.1667, 0.3333, 0.4081], ["N", 0.3333, 0.6667, 0.4081], ["N", 0.3333, 0.1667, 0.4081], ["N", 0.5, 0.5, 0.4081], ["N", 0.6667, 0.8333, 0.4081], ["N", 0.5, 0.0, 0.4081], ["N", 0.6667, 0.3333, 0.4081], ["N", 0.8333, 0.6667, 0.4081], ["N", 0.8333, 0.1667, 0.4081], ["Ga", 0.0, 0.5, 0.3674], ["Ga", 0.1667, 0.8333, 0.3674], ["Ga", 0.0, 0.0, 0.3674], ["Ga", 0.1667, 0.3333, 0.3674], ["Ga", 0.3333, 0.6667, 0.3674], ["Ga", 0.3333, 0.1667, 0.3674], ["Ga", 0.5, 0.5, 0.3674], ["Ga", 0.6667, 0.8333, 0.3674], ["Ga", 0.5, 0.0, 0.3674], ["Ga", 0.6667, 0.3333, 0.3674], ["Ga", 0.8333, 0.6667, 0.3674], ["Ga", 0.8333, 0.1667, 0.3674], ["N", 0.1667, 0.6667, 0.3541], ["N", 0.3333, 1.0, 0.3541], ["N", 0.1667, 0.1667, 0.3541], ["N", 0.3333, 0.5, 0.3541], ["N", 0.5, 0.8333, 0.3541], ["N", 0.5, 0.3333, 0.3541], ["N", 0.6667, 0.6667, 0.3541], ["N", 0.8333, 1.0, 0.3541], ["N", 0.6667, 0.1667, 0.3541], ["N", 0.8333, 0.5, 0.3541], ["N", 0.0, 0.8333, 0.3541], ["N", 1.0, 0.3333, 0.3541], ["H", 0.3333, 1.0, 0.3329], ["H", 0.1667, 0.1667, 0.3329], ["H", 0.3333, 0.5, 0.3329], ["H", 0.5, 0.8333, 0.3329], ["H", 0.6667, 0.6667, 0.3329], ["H", 0.6667, 0.1667, 0.3329], ["H", 0.8333, 0.5, 0.3329], ["H", 0.0, 0.8333, 0.3329], ["H", 1.0, 0.3333, 0.3329], ["Ga", 0.9948, 0.5092, 0.9991], ["Ga", 0.1682, 0.8323, 0.0104], ["Ga", 0.0009, 0.9952, 0.9997], ["Ga", 0.1695, 0.3349, 0.9969], ["Ga", 0.335, 0.6677, 0.0011], ["Ga", 0.3335, 0.1699, 0.0067], ["Ga", 0.5028, 0.5075, 0.9976], ["Ga", 0.6627, 0.8398, 0.998], ["Ga", 0.5031, 0.002, 0.9961], ["Ga", 0.6743, 0.3282, 0.9998], ["Ga", 0.8264, 0.6655, 0.0003], ["Ga", 0.8404, 0.169, 0.9974], ["N", 0.1667, 0.6653, 0.0154], ["N", 0.3361, 0.0031, 0.0133], ["N", 0.1652, 0.1679, 0.0133], ["N", 0.334, 0.4978, 0.0129], ["N", 0.4977, 0.8381, 0.0134], ["N", 0.5046, 0.3356, 0.0114], ["N", 0.6643, 0.6724, 0.0131], ["N", 0.8364, 0.9988, 0.0127], ["N", 0.6682, 0.159, 0.0132], ["N", 0.8294, 0.5025, 0.0144], ["N", 0.9982, 0.8288, 0.0147], ["N", 0.0047, 0.3426, 0.0111], ["Ga", 0.1664, 0.663, 0.0555], ["Ga", 0.3372, 0.0017, 0.0555], ["Ga", 0.1642, 0.1672, 0.0544], ["Ga", 0.3333, 0.4989, 0.0533], ["Ga", 0.5006, 0.8345, 0.0534], ["Ga", 0.5038, 0.3371, 0.0538], ["Ga", 0.6658, 0.668, 0.0534], ["Ga", 0.8322, 0.9995, 0.0531], ["Ga", 0.6674, 0.1648, 0.0533], ["Ga", 0.8336, 0.5005, 0.0542], ["Ga", 0.9966, 0.8324, 0.0553], ["Ga", 0.0005, 0.3342, 0.0525], ["N", 0.0, 0.5, 0.0673], ["N", 0.1667, 0.8333, 0.0673], ["N", 0.0, 0.0, 0.0673], ["N", 0.1667, 0.3333, 0.0673], ["N", 0.3333, 0.6667, 0.0673], ["N", 0.3333, 0.1667, 0.0673], ["N", 0.5, 0.5, 0.0673], ["N", 0.6667, 0.8333, 0.0673], ["N", 0.5, 0.0, 0.0673], ["N", 0.6667, 0.3333, 0.0673], ["N", 0.8333, 0.6667, 0.0673], ["N", 0.8333, 0.1667, 0.0673], ["Ga", 0.0, 0.5, 0.108], ["Ga", 0.1667, 0.8333, 0.108], ["Ga", 0.0, 0.0, 0.108], ["Ga", 0.1667, 0.3333, 0.108], ["Ga", 0.3333, 0.6667, 0.108], ["Ga", 0.3333, 0.1667, 0.108], ["Ga", 0.5, 0.5, 0.108], ["Ga", 0.6667, 0.8333, 0.108], ["Ga", 0.5, 0.0, 0.108], ["Ga", 0.6667, 0.3333, 0.108], ["Ga", 0.8333, 0.6667, 0.108], ["Ga", 0.8333, 0.1667, 0.108], ["N", 0.1667, 0.6667, 0.1213], ["N", 0.3333, 1.0, 0.1213], ["N", 0.1667, 0.1667, 0.1213], ["N", 0.3333, 0.5, 0.1213], ["N", 0.5, 0.8333, 0.1213], ["N", 0.5, 0.3333, 0.1213], ["N", 0.6667, 0.6667, 0.1213], ["N", 0.8333, 1.0, 0.1213], ["N", 0.6667, 0.1667, 0.1213], ["N", 0.8333, 0.5, 0.1213], ["N", 0.0, 0.8333, 0.1213], ["N", 1.0, 0.3333, 0.1213], ["Ga", 0.1667, 0.6667, 0.162], ["Ga", 0.3333, 1.0, 0.162], ["Ga", 0.1667, 0.1667, 0.162], ["Ga", 0.3333, 0.5, 0.162], ["Ga", 0.5, 0.8333, 0.162], ["Ga", 0.5, 0.3333, 0.162], ["Ga", 0.6667, 0.6667, 0.162], ["Ga", 0.8333, 1.0, 0.162], ["Ga", 0.6667, 0.1667, 0.162], ["Ga", 0.8333, 0.5, 0.162], ["Ga", 0.0, 0.8333, 0.162], ["Ga", 1.0, 0.3333, 0.162], ["N", 0.0, 0.5, 0.1753], ["N", 0.1667, 0.8333, 0.1753], ["N", 0.0, 0.0, 0.1753], ["N", 0.1667, 0.3333, 0.1753], ["N", 0.3333, 0.6667, 0.1753], ["N", 0.3333, 0.1667, 0.1753], ["N", 0.5, 0.5, 0.1753], ["N", 0.6667, 0.8333, 0.1753], ["N", 0.5, 0.0, 0.1753], ["N", 0.6667, 0.3333, 0.1753], ["N", 0.8333, 0.6667, 0.1753], ["N", 0.8333, 0.1667, 0.1753], ["Ga", 0.0, 0.5, 0.216], ["Ga", 0.1667, 0.8333, 0.216], ["Ga", 0.0, 0.0, 0.216], ["Ga", 0.1667, 0.3333, 0.216], ["Ga", 0.3333, 0.6667, 0.216], ["Ga", 0.3333, 0.1667, 0.216], ["Ga", 0.5, 0.5, 0.216], ["Ga", 0.6667, 0.8333, 0.216], ["Ga", 0.5, 0.0, 0.216], ["Ga", 0.6667, 0.3333, 0.216], ["Ga", 0.8333, 0.6667, 0.216], ["Ga", 0.8333, 0.1667, 0.216], ["N", 0.1667, 0.6667, 0.2293], ["N", 0.3333, 1.0, 0.2293], ["N", 0.1667, 0.1667, 0.2293], ["N", 0.3333, 0.5, 0.2293], ["N", 0.5, 0.8333, 0.2293], ["N", 0.5, 0.3333, 0.2293], ["N", 0.6667, 0.6667, 0.2293], ["N", 0.8333, 1.0, 0.2293], ["N", 0.6667, 0.1667, 0.2293], ["N", 0.8333, 0.5, 0.2293], ["N", 0.0, 0.8333, 0.2293], ["N", 1.0, 0.3333, 0.2293], ["H", 0.3333, 1.0, 0.2505], ["H", 0.1667, 0.1667, 0.2505], ["H", 0.3333, 0.5, 0.2505], ["H", 0.5, 0.8333, 0.2505], ["H", 0.6667, 0.6667, 0.2505], ["H", 0.6667, 0.1667, 0.2505], ["H", 0.8333, 0.5, 0.2505], ["H", 0.0, 0.8333, 0.2505], ["H", 1.0, 0.3333, 0.2505], ["O", 0.2027, 0.2546, 0.7169], ["O", 0.7805, 0.6073, 0.7955], ["Y", 0.4292, 0.3637, 0.7081], ["O", 0.3696, 0.4043, 0.885], ["Y", 0.1467, 0.6895, 0.884], ["O", 0.3574, 0.1436, 0.692], ["O", 0.8961, 0.6203, 0.7469], ["Ca", 0.8877, 0.8221, 0.7668], ["O", 0.643, 0.3381, 0.6237], ["O", 0.6354, 0.7004, 0.7638], ["Y", 0.7851, 0.4844, 0.936], ["O", 0.3242, 0.673, 0.623], ["O", 0.8277, 0.6797, 0.9621], ["O", 0.9949, 0.6693, 0.8493], ["Y", 0.942, 0.9905, 0.8236], ["O", 0.8725, 0.5242, 0.6689], ["O", 0.309, 0.9931, 0.7406], ["Y", 0.3982, 0.5586, 0.7701], ["O", 0.1883, 0.3254, 0.9584], ["Ca", 0.4501, 0.1748, 0.7773], ["Y", 0.5963, 0.7433, 0.7157], ["O", 0.7622, 0.8159, 0.8456], ["O", 0.0712, 0.9548, 0.8539], ["Y", 0.4362, 0.8132, 0.9321], ["Y", 0.8376, 0.5032, 0.8253], ["O", 0.4135, 0.1573, 0.8741], ["Y", 0.1626, 0.8594, 0.8217], ["O", 0.6328, 0.8484, 0.9605], ["O", 0.5724, 0.7524, 0.6705], ["Y", 0.7902, 0.3208, 0.6515], ["O", 0.6422, 0.1193, 0.7708], ["O", 0.97, 0.6737, 0.9095], ["O", 0.1291, 0.6978, 0.7901], ["O", 0.8796, 0.1405, 0.902], ["Y", 0.5129, 0.1026, 0.7152], ["O", 0.0438, 0.9718, 0.9642], ["O", 0.3136, 0.6658, 0.9643], ["Y", 0.0543, 0.2649, 0.6419], ["O", 0.4145, 0.6183, 0.8185], ["O", 0.9392, 0.3047, 0.7328], ["Y", 0.3923, 0.5529, 0.6468], ["O", 0.1114, 0.6235, 0.7189], ["O", 0.2771, 0.098, 0.6217], ["O", 0.9274, 0.9645, 0.731], ["Y", 0.3897, 0.0768, 0.9185], ["O", 0.0535, 0.8721, 0.6838], ["Ca", 0.7209, 0.163, 0.9331], ["O", 0.4732, 0.409, 0.6656], ["O", 0.4005, 0.5424, 0.7228], ["Y", 0.0575, 0.9102, 0.6388], ["O", 0.0659, 0.948, 0.7945], ["Y", 0.4842, 0.0289, 0.8532], ["Y", 0.2414, 0.7731, 0.7514], ["Y", 0.611, 0.3636, 0.8807], ["O", 0.5286, 0.2972, 0.9261], ["O", 0.144, 0.5053, 0.8607], ["O", 0.6893, 0.5669, 0.9055], ["Y", 0.0002, 0.0937, 0.9333], ["O", 0.4816, 0.416, 0.7826], ["O", 0.1831, 0.5003, 0.7643], ["Ca", 0.93, 0.3162, 0.8731], ["O", 0.5561, 0.7535, 0.8996], ["O", 0.7379, 0.3225, 0.9658], ["O", 0.9522, 0.1762, 0.8401], ["Y", 0.3718, 0.5882, 0.8721], ["O", 0.6833, 0.5319, 0.8497], ["O", 0.6641, 0.046, 0.6141], ["O", 0.2422, 0.3639, 0.6185], ["O", 0.2482, 0.8508, 0.9222], ["Y", 0.5498, 0.9177, 0.7918], ["O", 0.5846, 0.1388, 0.6701], ["Y", 0.3768, 0.3672, 0.9299], ["O", 0.5594, 0.3002, 0.7349], ["Y", 0.4441, 0.2119, 0.6496], ["O", 0.1769, 0.4512, 0.67], ["O", 0.8836, 0.1565, 0.9614], ["O", 0.4005, 0.9962, 0.8079], ["Y", 0.0564, 0.7905, 0.9458], ["O", 0.6941, 0.6086, 0.7098], ["Ca", 0.1695, 0.5441, 0.8147], ["O", 0.64, 0.9771, 0.7117], ["Ca", 0.695, 0.5806, 0.6503], ["O", 0.7947, 0.361, 0.9022], ["Ca", 0.1237, 0.6171, 0.6473], ["O", 0.5185, 0.5236, 0.9599], ["O", 0.5464, 0.5701, 0.618], ["Y", 0.7217, 0.9493, 0.8798], ["O", 0.1474, 0.7955, 0.6223], ["Y", 0.6564, 0.9826, 0.6617], ["O", 0.4847, 0.0145, 0.9583], ["O", 0.2721, 0.6173, 0.9085], ["Ca", 0.2182, 0.1707, 0.8718], ["Y", 0.9751, 0.4796, 0.7591], ["O", 0.8609, 0.7343, 0.6226], ["O", 0.0093, 0.5757, 0.9629], ["Y", 0.7993, 0.1842, 0.8128], ["Y", 0.6815, 0.7174, 0.9342], ["O", 0.4339, 0.7792, 0.7585], ["Y", 0.8228, 0.0847, 0.7414], ["O", 0.6396, 0.9843, 0.8363], ["O", 0.8587, 0.8824, 0.9087], ["Y", 0.1492, 0.0382, 0.716], ["O", 0.2191, 0.1413, 0.9181], ["O", 0.9316, 0.4017, 0.8013], ["O", 0.8059, 0.008, 0.7868], ["O", 0.7127, 0.2808, 0.8435], ["Y", 0.1585, 0.4298, 0.7154], ["Y", 0.9275, 0.6628, 0.703], ["Y", 0.8627, 0.7331, 0.8763], ["O", 0.9937, 0.0578, 0.6209], ["O", 0.856, 0.1689, 0.664], ["O", 0.9772, 0.415, 0.6229], ["Y", 0.6696, 0.5184, 0.7546], ["Ca", 0.1386, 0.4924, 0.9433], ["O", 0.2984, 0.8256, 0.8549], ["Y", 0.6232, 0.6281, 0.8183], ["O", 0.553, 0.0111, 0.8989]]}, "structure_after_r2scan": {"lattice_angstrom": [[9.567, 5.524, 0.0], [-9.567, 5.524, 0.0], [0.0, 0.0, 48.09]], "sites_fractional": [["Ga", 0.9929, 0.4824, 0.5849], ["Ga", 0.1693, 0.826, 0.5848], ["Ga", 0.9995, 0.0118, 0.5833], ["Ga", 0.1807, 0.3375, 0.5819], ["Ga", 0.3286, 0.6639, 0.5849], ["Ga", 0.3228, 0.1537, 0.5844], ["Ga", 0.5017, 0.5052, 0.5829], ["Ga", 0.6629, 0.8247, 0.5786], ["Ga", 0.5193, 0.004, 0.5842], ["Ga", 0.6607, 0.3381, 0.5846], ["Ga", 0.8418, 0.6793, 0.5857], ["Ga", 0.8129, 0.1508, 0.5834], ["N", 0.1582, 0.6545, 0.5707], ["N", 0.3418, 0.9937, 0.5719], ["N", 0.1684, 0.1666, 0.5687], ["N", 0.3381, 0.5074, 0.5685], ["N", 0.4979, 0.8295, 0.5703], ["N", 0.4909, 0.3297, 0.5714], ["N", 0.6747, 0.6668, 0.5683], ["N", 0.827, 0.9953, 0.5694], ["N", 0.667, 0.1779, 0.5687], ["N", 0.8344, 0.5035, 0.5727], ["N", 0.0089, 0.8445, 0.5711], ["N", 0.9956, 0.3176, 0.5713], ["Ga", 0.1653, 0.6647, 0.5302], ["Ga", 0.3345, 0.9989, 0.5306], ["Ga", 0.1673, 0.1667, 0.529], ["Ga", 0.3343, 0.5016, 0.529], ["Ga", 0.4981, 0.8324, 0.5293], ["Ga", 0.4983, 0.3324, 0.5303], ["Ga", 0.6682, 0.6658, 0.5286], ["Ga", 0.8338, 0.0003, 0.5287], ["Ga", 0.6666, 0.1686, 0.5289], ["Ga", 0.8338, 0.501, 0.5309], ["Ga", 0.0013, 0.8348, 0.5304], ["Ga", 0.9996, 0.3313, 0.5301], ["N", 0.0, 0.5, 0.5161], ["N", 0.1667, 0.8333, 0.5161], ["N", 0.0, 0.0, 0.5161], ["N", 0.1667, 0.3333, 0.5161], ["N", 0.3333, 0.6667, 0.5161], ["N", 0.3333, 0.1667, 0.5161], ["N", 0.5, 0.5, 0.5161], ["N", 0.6667, 0.8333, 0.5161], ["N", 0.5, 0.0, 0.5161], ["N", 0.6667, 0.3333, 0.5161], ["N", 0.8333, 0.6667, 0.5161], ["N", 0.8333, 0.1667, 0.5161], ["Ga", 0.0, 0.5, 0.4754], ["Ga", 0.1667, 0.8333, 0.4754], ["Ga", 0.0, 0.0, 0.4754], ["Ga", 0.1667, 0.3333, 0.4754], ["Ga", 0.3333, 0.6667, 0.4754], ["Ga", 0.3333, 0.1667, 0.4754], ["Ga", 0.5, 0.5, 0.4754], ["Ga", 0.6667, 0.8333, 0.4754], ["Ga", 0.5, 0.0, 0.4754], ["Ga", 0.6667, 0.3333, 0.4754], ["Ga", 0.8333, 0.6667, 0.4754], ["Ga", 0.8333, 0.1667, 0.4754], ["N", 0.1667, 0.6667, 0.4621], ["N", 0.3333, 1.0, 0.4621], ["N", 0.1667, 0.1667, 0.4621], ["N", 0.3333, 0.5, 0.4621], ["N", 0.5, 0.8333, 0.4621], ["N", 0.5, 0.3333, 0.4621], ["N", 0.6667, 0.6667, 0.4621], ["N", 0.8333, 1.0, 0.4621], ["N", 0.6667, 0.1667, 0.4621], ["N", 0.8333, 0.5, 0.4621], ["N", 0.0, 0.8333, 0.4621], ["N", 1.0, 0.3333, 0.4621], ["Ga", 0.1667, 0.6667, 0.4214], ["Ga", 0.3333, 1.0, 0.4214], ["Ga", 0.1667, 0.1667, 0.4214], ["Ga", 0.3333, 0.5, 0.4214], ["Ga", 0.5, 0.8333, 0.4214], ["Ga", 0.5, 0.3333, 0.4214], ["Ga", 0.6667, 0.6667, 0.4214], ["Ga", 0.8333, 1.0, 0.4214], ["Ga", 0.6667, 0.1667, 0.4214], ["Ga", 0.8333, 0.5, 0.4214], ["Ga", 0.0, 0.8333, 0.4214], ["Ga", 1.0, 0.3333, 0.4214], ["N", 0.0, 0.5, 0.4081], ["N", 0.1667, 0.8333, 0.4081], ["N", 0.0, 0.0, 0.4081], ["N", 0.1667, 0.3333, 0.4081], ["N", 0.3333, 0.6667, 0.4081], ["N", 0.3333, 0.1667, 0.4081], ["N", 0.5, 0.5, 0.4081], ["N", 0.6667, 0.8333, 0.4081], ["N", 0.5, 0.0, 0.4081], ["N", 0.6667, 0.3333, 0.4081], ["N", 0.8333, 0.6667, 0.4081], ["N", 0.8333, 0.1667, 0.4081], ["Ga", 0.0, 0.5, 0.3674], ["Ga", 0.1667, 0.8333, 0.3674], ["Ga", 0.0, 0.0, 0.3674], ["Ga", 0.1667, 0.3333, 0.3674], ["Ga", 0.3333, 0.6667, 0.3674], ["Ga", 0.3333, 0.1667, 0.3674], ["Ga", 0.5, 0.5, 0.3674], ["Ga", 0.6667, 0.8333, 0.3674], ["Ga", 0.5, 0.0, 0.3674], ["Ga", 0.6667, 0.3333, 0.3674], ["Ga", 0.8333, 0.6667, 0.3674], ["Ga", 0.8333, 0.1667, 0.3674], ["N", 0.1667, 0.6667, 0.3541], ["N", 0.3333, 1.0, 0.3541], ["N", 0.1667, 0.1667, 0.3541], ["N", 0.3333, 0.5, 0.3541], ["N", 0.5, 0.8333, 0.3541], ["N", 0.5, 0.3333, 0.3541], ["N", 0.6667, 0.6667, 0.3541], ["N", 0.8333, 1.0, 0.3541], ["N", 0.6667, 0.1667, 0.3541], ["N", 0.8333, 0.5, 0.3541], ["N", 0.0, 0.8333, 0.3541], ["N", 1.0, 0.3333, 0.3541], ["H", 0.3333, 1.0, 0.3329], ["H", 0.1667, 0.1667, 0.3329], ["H", 0.3333, 0.5, 0.3329], ["H", 0.5, 0.8333, 0.3329], ["H", 0.6667, 0.6667, 0.3329], ["H", 0.6667, 0.1667, 0.3329], ["H", 0.8333, 0.5, 0.3329], ["H", 0.0, 0.8333, 0.3329], ["H", 1.0, 0.3333, 0.3329], ["Ga", 0.9934, 0.5099, 0.9991], ["Ga", 0.1673, 0.8318, 0.01], ["Ga", 0.9994, 0.9952, 0.9995], ["Ga", 0.1689, 0.3343, 0.9967], ["Ga", 0.3333, 0.6662, 0.001], ["Ga", 0.3322, 0.1694, 0.0066], ["Ga", 0.5013, 0.5063, 0.9975], ["Ga", 0.6606, 0.8396, 0.9979], ["Ga", 0.5015, 0.0019, 0.996], ["Ga", 0.6724, 0.3275, 0.9997], ["Ga", 0.8243, 0.665, 0.0002], ["Ga", 0.8398, 0.1689, 0.997], ["N", 0.1657, 0.665, 0.0153], ["N", 0.3351, 0.0028, 0.0134], ["N", 0.1638, 0.1672, 0.0132], ["N", 0.3333, 0.4969, 0.0129], ["N", 0.4956, 0.8372, 0.0134], ["N", 0.5035, 0.3352, 0.0117], ["N", 0.6627, 0.6722, 0.013], ["N", 0.8351, 0.9992, 0.0125], ["N", 0.6679, 0.1591, 0.013], ["N", 0.8278, 0.5021, 0.0144], ["N", 0.9972, 0.8287, 0.0145], ["N", 0.0039, 0.3424, 0.0109], ["Ga", 0.1665, 0.663, 0.0554], ["Ga", 0.3371, 0.0016, 0.0554], ["Ga", 0.1641, 0.1674, 0.0543], ["Ga", 0.3333, 0.4988, 0.0532], ["Ga", 0.5003, 0.8345, 0.0533], ["Ga", 0.5036, 0.3369, 0.0537], ["Ga", 0.6655, 0.6681, 0.0533], ["Ga", 0.8321, 0.9997, 0.0529], ["Ga", 0.6674, 0.1647, 0.0531], ["Ga", 0.8331, 0.5006, 0.0541], ["Ga", 0.9965, 0.8324, 0.0551], ["Ga", 0.0003, 0.3343, 0.0523], ["N", 0.0, 0.5, 0.0673], ["N", 0.1667, 0.8333, 0.0673], ["N", 0.0, 0.0, 0.0673], ["N", 0.1667, 0.3333, 0.0673], ["N", 0.3333, 0.6667, 0.0673], ["N", 0.3333, 0.1667, 0.0673], ["N", 0.5, 0.5, 0.0673], ["N", 0.6667, 0.8333, 0.0673], ["N", 0.5, 0.0, 0.0673], ["N", 0.6667, 0.3333, 0.0673], ["N", 0.8333, 0.6667, 0.0673], ["N", 0.8333, 0.1667, 0.0673], ["Ga", 0.0, 0.5, 0.108], ["Ga", 0.1667, 0.8333, 0.108], ["Ga", 0.0, 0.0, 0.108], ["Ga", 0.1667, 0.3333, 0.108], ["Ga", 0.3333, 0.6667, 0.108], ["Ga", 0.3333, 0.1667, 0.108], ["Ga", 0.5, 0.5, 0.108], ["Ga", 0.6667, 0.8333, 0.108], ["Ga", 0.5, 0.0, 0.108], ["Ga", 0.6667, 0.3333, 0.108], ["Ga", 0.8333, 0.6667, 0.108], ["Ga", 0.8333, 0.1667, 0.108], ["N", 0.1667, 0.6667, 0.1213], ["N", 0.3333, 1.0, 0.1213], ["N", 0.1667, 0.1667, 0.1213], ["N", 0.3333, 0.5, 0.1213], ["N", 0.5, 0.8333, 0.1213], ["N", 0.5, 0.3333, 0.1213], ["N", 0.6667, 0.6667, 0.1213], ["N", 0.8333, 1.0, 0.1213], ["N", 0.6667, 0.1667, 0.1213], ["N", 0.8333, 0.5, 0.1213], ["N", 0.0, 0.8333, 0.1213], ["N", 1.0, 0.3333, 0.1213], ["Ga", 0.1667, 0.6667, 0.162], ["Ga", 0.3333, 1.0, 0.162], ["Ga", 0.1667, 0.1667, 0.162], ["Ga", 0.3333, 0.5, 0.162], ["Ga", 0.5, 0.8333, 0.162], ["Ga", 0.5, 0.3333, 0.162], ["Ga", 0.6667, 0.6667, 0.162], ["Ga", 0.8333, 1.0, 0.162], ["Ga", 0.6667, 0.1667, 0.162], ["Ga", 0.8333, 0.5, 0.162], ["Ga", 0.0, 0.8333, 0.162], ["Ga", 1.0, 0.3333, 0.162], ["N", 0.0, 0.5, 0.1753], ["N", 0.1667, 0.8333, 0.1753], ["N", 0.0, 0.0, 0.1753], ["N", 0.1667, 0.3333, 0.1753], ["N", 0.3333, 0.6667, 0.1753], ["N", 0.3333, 0.1667, 0.1753], ["N", 0.5, 0.5, 0.1753], ["N", 0.6667, 0.8333, 0.1753], ["N", 0.5, 0.0, 0.1753], ["N", 0.6667, 0.3333, 0.1753], ["N", 0.8333, 0.6667, 0.1753], ["N", 0.8333, 0.1667, 0.1753], ["Ga", 0.0, 0.5, 0.216], ["Ga", 0.1667, 0.8333, 0.216], ["Ga", 0.0, 0.0, 0.216], ["Ga", 0.1667, 0.3333, 0.216], ["Ga", 0.3333, 0.6667, 0.216], ["Ga", 0.3333, 0.1667, 0.216], ["Ga", 0.5, 0.5, 0.216], ["Ga", 0.6667, 0.8333, 0.216], ["Ga", 0.5, 0.0, 0.216], ["Ga", 0.6667, 0.3333, 0.216], ["Ga", 0.8333, 0.6667, 0.216], ["Ga", 0.8333, 0.1667, 0.216], ["N", 0.1667, 0.6667, 0.2293], ["N", 0.3333, 1.0, 0.2293], ["N", 0.1667, 0.1667, 0.2293], ["N", 0.3333, 0.5, 0.2293], ["N", 0.5, 0.8333, 0.2293], ["N", 0.5, 0.3333, 0.2293], ["N", 0.6667, 0.6667, 0.2293], ["N", 0.8333, 1.0, 0.2293], ["N", 0.6667, 0.1667, 0.2293], ["N", 0.8333, 0.5, 0.2293], ["N", 0.0, 0.8333, 0.2293], ["N", 1.0, 0.3333, 0.2293], ["H", 0.3333, 1.0, 0.2505], ["H", 0.1667, 0.1667, 0.2505], ["H", 0.3333, 0.5, 0.2505], ["H", 0.5, 0.8333, 0.2505], ["H", 0.6667, 0.6667, 0.2505], ["H", 0.6667, 0.1667, 0.2505], ["H", 0.8333, 0.5, 0.2505], ["H", 0.0, 0.8333, 0.2505], ["H", 1.0, 0.3333, 0.2505], ["O", 0.1992, 0.253, 0.7154], ["O", 0.774, 0.6112, 0.7953], ["Y", 0.4272, 0.363, 0.7072], ["O", 0.3513, 0.4036, 0.8851], ["Y", 0.1337, 0.6879, 0.8845], ["O", 0.3527, 0.1404, 0.6915], ["O", 0.8867, 0.617, 0.7465], ["Ca", 0.8803, 0.8223, 0.7675], ["O", 0.6389, 0.3329, 0.6233], ["O", 0.6312, 0.6992, 0.7601], ["Y", 0.7753, 0.4839, 0.9357], ["O", 0.318, 0.6699, 0.6227], ["O", 0.8209, 0.679, 0.9621], ["O", 0.9867, 0.6723, 0.8494], ["Y", 0.9327, 0.9899, 0.8241], ["O", 0.8703, 0.5252, 0.6683], ["O", 0.3025, 0.9896, 0.7403], ["Y", 0.396, 0.5653, 0.7685], ["O", 0.1858, 0.3233, 0.9583], ["Ca", 0.446, 0.1595, 0.7772], ["Y", 0.5928, 0.7401, 0.7143], ["O", 0.7495, 0.8123, 0.8458], ["O", 0.062, 0.9554, 0.8542], ["Y", 0.4246, 0.8106, 0.9328], ["Y", 0.8357, 0.5068, 0.8247], ["O", 0.4098, 0.1608, 0.8727], ["Y", 0.1526, 0.858, 0.8224], ["O", 0.627, 0.8477, 0.9607], ["O", 0.571, 0.7507, 0.669], ["Y", 0.7866, 0.3204, 0.6516], ["O", 0.6342, 0.1106, 0.7717], ["O", 0.9597, 0.677, 0.9097], ["O", 0.1185, 0.6947, 0.7904], ["O", 0.8729, 0.1388, 0.9009], ["Y", 0.5056, 0.0978, 0.7149], ["O", 0.0365, 0.9718, 0.9637], ["O", 0.3075, 0.6577, 0.9643], ["Y", 0.0514, 0.2637, 0.642], ["O", 0.4196, 0.6458, 0.8142], ["O", 0.9328, 0.2978, 0.733], ["Y", 0.3871, 0.5515, 0.6467], ["O", 0.1038, 0.6218, 0.7186], ["O", 0.2736, 0.0959, 0.6212], ["O", 0.9218, 0.9635, 0.7309], ["Y", 0.3824, 0.0741, 0.9171], ["O", 0.0462, 0.8708, 0.6838], ["Ca", 0.7154, 0.1643, 0.9327], ["O", 0.4667, 0.4046, 0.6644], ["O", 0.3939, 0.54, 0.7211], ["Y", 0.0534, 0.9077, 0.6388], ["O", 0.0586, 0.9485, 0.7951], ["Y", 0.4751, 0.0262, 0.8527], ["Y", 0.2345, 0.7702, 0.752], ["Y", 0.6122, 0.3603, 0.8799], ["O", 0.5239, 0.294, 0.9248], ["O", 0.1381, 0.5102, 0.8594], ["O", 0.6771, 0.5633, 0.905], ["Y", 0.9924, 0.0913, 0.9323], ["O", 0.481, 0.4294, 0.7845], ["O", 0.1788, 0.5031, 0.7631], ["Ca", 0.9258, 0.3145, 0.872], ["O", 0.5424, 0.7508, 0.9007], ["O", 0.7291, 0.322, 0.9652], ["O", 0.9534, 0.1849, 0.8372], ["Y", 0.359, 0.5903, 0.8735], ["O", 0.6776, 0.528, 0.8493], ["O", 0.6585, 0.038, 0.6137], ["O", 0.2379, 0.3636, 0.6184], ["O", 0.2398, 0.8493, 0.9226], ["Y", 0.541, 0.8994, 0.7939], ["O", 0.581, 0.1369, 0.6699], ["Y", 0.3714, 0.3644, 0.9291], ["O", 0.55, 0.2949, 0.7354], ["Y", 0.4402, 0.2074, 0.6492], ["O", 0.171, 0.4505, 0.6697], ["O", 0.8799, 0.1599, 0.9607], ["O", 0.3907, 0.9853, 0.8079], ["Y", 0.0484, 0.7897, 0.946], ["O", 0.6826, 0.5966, 0.708], ["Ca", 0.1621, 0.5405, 0.8135], ["O", 0.6354, 0.9738, 0.7106], ["Ca", 0.6892, 0.5824, 0.6506], ["O", 0.7966, 0.3651, 0.9022], ["Ca", 0.1176, 0.6139, 0.6474], ["O", 0.5152, 0.5177, 0.9598], ["O", 0.5437, 0.5759, 0.6176], ["Y", 0.709, 0.9451, 0.8804], ["O", 0.1431, 0.7931, 0.6221], ["Y", 0.6529, 0.9811, 0.6612], ["O", 0.4781, 0.0126, 0.9584], ["O", 0.2566, 0.6135, 0.909], ["Ca", 0.213, 0.1717, 0.871], ["Y", 0.9682, 0.4767, 0.7579], ["O", 0.8566, 0.7328, 0.6224], ["O", 0.0054, 0.5765, 0.9631], ["Y", 0.7891, 0.1828, 0.8118], ["Y", 0.6716, 0.7145, 0.9343], ["O", 0.4302, 0.7821, 0.7571], ["Y", 0.8105, 0.0774, 0.742], ["O", 0.6361, 0.9878, 0.8372], ["O", 0.8456, 0.8798, 0.9087], ["Y", 0.1441, 0.0368, 0.7161], ["O", 0.213, 0.14, 0.9171], ["O", 0.9217, 0.3998, 0.7997], ["O", 0.793, 0.9953, 0.787], ["O", 0.7136, 0.2848, 0.8433], ["Y", 0.1528, 0.4263, 0.7151], ["Y", 0.9218, 0.6611, 0.7028], ["Y", 0.8508, 0.7312, 0.8761], ["O", 0.9918, 0.0562, 0.6207], ["O", 0.8519, 0.1681, 0.6633], ["O", 0.9715, 0.4117, 0.6225], ["Y", 0.6626, 0.5164, 0.7545], ["Ca", 0.1274, 0.4852, 0.9436], ["O", 0.2881, 0.8288, 0.8566], ["Y", 0.6102, 0.6178, 0.8182], ["O", 0.5454, 0.0123, 0.8985]]}, "definitions": "The barrier for holes is the channel's valence edge less the insulator's, and that for electrons is the insulator's conduction edge less the channel's. By our own rule, the glass's valence edge passes over one filled level for every 20 anions, which in oxides usually puts it 0.2 to 0.7 eV under the highest, and with nitrogen can put it further. Its conduction edge passes over up to as many empty levels that are spread over fewer than ten atoms.", "run_times": ["r²SCAN and HSE06 on the channel's crystal (4 atoms): 11 s on 16 vCPUs (Intel Xeon).", "melt, quench and vibrations of the glass with PET-MAD, 6 runs (96 atoms): 1,374 to 2,374 s each on 4 vCPUs (AMD EPYC).", "r²SCAN relaxation of the glass in the DFT code, 6 runs (96 atoms): 204 to 622 s each on 16 vCPUs (AMD EPYC, Intel Xeon).", "levels of the glass in the DFT code, once with HSE06 and twice with dielectric-dependent PBE0, 6 runs (96 atoms): 176 to 250 s each on 16 vCPUs (AMD EPYC).", "melt and quench of the insulator on the channel with PET-MAD, 10 runs (285 atoms): 653 to 2,272 s each on 16 vCPUs (AMD EPYC, Intel Xeon).", "r²SCAN relaxation of the stack in the DFT code, 10 runs (375 atoms): 393 to 1,110 s each on 16 vCPUs (AMD EPYC, Intel Xeon)."]}